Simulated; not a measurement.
{"formula": "Y2PtAu3", "space_group": "Pmm2", "property": "Mössbauer parameters", "of": {"nucleus": "197Au"}, "method": {"name": "r²SCAN", "program": "dft", "known_error": "Those of linear gold(I) were 11 to 38% too small, and those of square-planar gold(III) up to 1.9 mm/s off, most of all where the measured one is near zero."}, "notes": ["Spin–orbit coupling is left out, which can move the gradients at and beside Pt and Au. In our tests it moved some heavy elements' by next to nothing, and Bi's in Bi₂Se₃ by over half.", "The line was fitted to shifts from −1.47 to +2.45 mm/s, so one outside that range may be further off."], "values": {"sites": {"Au1": {"isomer_shift_mm_per_s": null, "quadrupole_splitting_mm_per_s": 3.59, "Vzz_1e21_V_per_m2": 33.3, "asymmetry": 0.32, "Vzz_axis": "along a"}, "Au2": {"isomer_shift_mm_per_s": null, "quadrupole_splitting_mm_per_s": 4.33, "Vzz_1e21_V_per_m2": 39.5, "asymmetry": 0.44, "Vzz_axis": "along a"}, "Au3": {"isomer_shift_mm_per_s": null, "quadrupole_splitting_mm_per_s": 3.47, "Vzz_1e21_V_per_m2": 32.4, "asymmetry": 0.23, "Vzz_axis": "along a"}}}, "structure": {"cell": {"a": 3.451, "b": 4.775, "c": 7.809}, "sites": [["Y", "1a", 0, 0, 0], ["Y", "1b", 0, 0.5, 0.4616], ["Pt", "1c", 0.5, 0, 0.3051], ["Au", "1c", 0.5, 0, 0.6489], ["Au", "1d", 0.5, 0.5, 0.1434], ["Au", "1d", 0.5, 0.5, 0.7997]], "relaxed_in": "r²SCAN", "starting_structure": "a calculated one from the Alexandria database"}, "ground_state": {"method": "r²SCAN", "program": "dft", "energy_above_hull_meV_per_atom": 120, "magnetic_order": "none"}, "notes_on_the_results": {"notes": ["The parameters are for atoms at rest. Velocities are for the γ ray of 77.3 keV. The splitting has the sign of eQVzz, for the ground level's tabulated quadrupole moment Q of +547 mb (Stone, IAEA, INDC(NDS)-0833, 2021). A site's number counts its element's sites in the structure's order.", "At Au1 the isomer shift comes out as +4.10 mm/s.", "At Au2 the isomer shift comes out as +5.00 mm/s.", "At Au3 the isomer shift comes out as +4.17 mm/s.", "By Löwdin's projections in the DFT code, Au1's d orbitals hold 9.69 electrons, and dxy + dx²−y² − (dxz + dyz)/2 − dz² is −0.04, with z along the axis of Vzz; Au2's d orbitals hold 9.64 electrons, and dxy + dx²−y² − (dxz + dyz)/2 − dz² is −0.03, with z along the axis of Vzz; Au3's d orbitals hold 9.70 electrons, and dxy + dx²−y² − (dxz + dyz)/2 − dz² is −0.04, with z along the axis of Vzz. These counts move charge from anions to cations, so they compare only between sites with like neighbours, and to about 0.03 electron. A positive imbalance makes Vzz more positive, but uneven p orbitals, which aren't counted, often outweigh it.", "The isomer shift is against a source in Pt, from the density at the nucleus by a straight line that is fitted to the measured shifts of 12 sites. It misses those by nearly a fifth of their range, so the shift isn't given as a value."]}, "run_times": {"this_property": ["r²SCAN single point with electric field gradients (6 atoms, 3,094 k-points): 3.1 min on 4 vCPUs (Intel Xeon).", "r²SCAN single point with electric field gradients on a coarser k-mesh as a check (6 atoms, 1,404 k-points): 65 s on 4 vCPUs (Intel Xeon).", "r²SCAN single point (6 atoms, 700 k-points): 63 s on 4 vCPUs (Intel Xeon).", "Together these used 21 vCPU-minutes."]}}